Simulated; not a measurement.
{"formula": "SrZnO2", "space_group": "Pnma", "property": "point defect", "of": {"defect": "O vacancy", "site": ["O", "4c", 0.0489, 0.25, 0.7418]}, "method": {"name": "HSE06 supercell at one k-point, with the atoms relaxed from where r²SCAN left them after a search in PBEsol, and corrected for its size, with r²SCAN's changes of energy in a larger supercell of 192 atoms", "program": "VASP 6.6.1, with our DFT code for the band gap and the permittivities, and pydefect 0.10.1 for the correction", "known_error": "Seven anion vacancies' levels were 0.5 eV from measured ones on average; those tests had no larger supercell and no relaxation in the hybrid."}, "notes": ["An element's sites are numbered in the order in which the structure lists them.", "The remaining notes are on the crystal's structure and ground state.", "The gap in r²SCAN is typically 20 to 30% too narrow, by our tests."], "caution": "Some of these results are doubtful; see the notes after them.", "values": {"host_band_gap_eV": 3.83, "stable_charges": [2, 1, 0], "further_charges_may_be_stable": true, "transition_levels": [{"charges": "+2/+1", "above_valence_band_eV": 2.28, "below_conduction_band_eV": 1.55}, {"charges": "+1/0", "above_valence_band_eV": 2.51, "below_conduction_band_eV": 1.32}], "capture_of_a_carrier": {"charge_before": 1, "captures": "hole", "zero_phonon_line_eV": 2.28, "relaxation_energy_eV": 1.2, "mean_phonon_energy_meV": 42, "huang_rhys_factor": 28.4, "classical_barrier_to_nonradiative_capture_eV": 0.24, "emission_peak_if_radiative_eV": 1.08, "emission_width_at_300_K_eV": 0.65}}, "structure": {"cell": {"a": 5.818, "b": 3.337, "c": 11.331}, "sites": [["Sr", "4c", 0.1924, 0.25, 0.131], ["Zn", "4c", 0.2934, 0.25, 0.8688], ["O", "4c", 0.0489, 0.25, 0.7418], ["O", "4c", 0.2619, 0.25, 0.4585]], "relaxed_in": "r²SCAN", "starting_structure": "a measured one from the Crystallography Open Database"}, "ground_state": {"method": "r²SCAN", "program": "our DFT code", "energy_above_hull_meV_per_atom": 0, "magnetic_order": "none"}, "notes_on_the_results": {"notes": ["Charges from +2 to 0 were calculated, in a supercell of 96 atoms whose images lie 11.6 Å apart. There, at one mean-value k-point, away from Γ, VASP relaxed 14 defect structures with PBEsol, and then, with r²SCAN, the best at each charge that the defect held. A relaxation stops, often at its first step in the second functional, once it is predicted to gain under 4 meV more in the first or 8 meV in the second, and that gain is counted. One that runs out of steps may have up to 50 meV left. The size correction (after Kumagai and Oba) uses a static permittivity of 12.0 to 15.2 by axis. Each of two sites of O had its own search through the charges. The numbers here are for the site O1, on which the defect costs least in r²SCAN, to within 0.1 eV, in mid-gap.", "VASP then relaxed the perfect cell and three of the defect's structures in HSE06, on the same lattice. The perfect cell's atoms moved by up to 0.02 Å, which gained 0.03 eV, and the defect's structures were given the same moves beforehand. The valence-band top is the perfect cell's highest level, moved by r²SCAN's step from its k-point to the true top. The gap of 3.83 eV is HSE06's by our DFT code on r²SCAN's structure, less the 0.01 eV by which relaxing narrowed it at the cell's k-point.", "With r²SCAN, VASP also relaxed the states that are stable or nearly so in a larger supercell, of 192 atoms whose images lie 15.1 Å apart, and corrected them likewise. That changed their energies by −0.05 eV at +2, −0.03 eV at +1 and −0.05 eV at 0. HSE06 wasn't run in that cell, and its energies at those charges are given the same changes.", "As the Fermi level rises through the gap, the defect's charge goes from +2 to +1, then 0. (+2/+1) lies 2.28 eV above the valence-band top and 1.55 eV below the conduction-band bottom. (+1/0) lies 2.51 eV above the valence-band top and 1.32 eV below the conduction-band bottom. No negative state was found to be stable in the gap.", "Counting from the valence-band top, the study from r²SCAN's energies, in HSE06's gap of 3.84 eV on r²SCAN's structure, has (+2/+1) at 2.22 eV; (+1/0) at 2.43 eV.", "At a charge of +2, its 2 nearest Zn (at first 1.95 to 2.03 Å away) move by 0.3 to 0.7 Å outwards. At a charge of +1, with one unpaired electron and 36% of the atoms' spin on one Zn, its 2 nearest Zn (at first 1.95 to 2.03 Å away) move by up to 0.6 Å outwards and 0.1 Å inwards. At a charge of 0, its 2 nearest Zn (at first 1.95 to 2.03 Å away) move about 0.35 Å inwards.", "The defect's own relaxation in HSE06 gained 0.01 eV at +2, 0.03 eV at +1 and 0.00 eV at 0.", "At a charge of +1 the defect can capture a hole from the valence-band top, which frees 2.28 eV. The atoms then move, by 4.0 amu^½ Å in mass-weighted distance, and give 1.20 eV to phonons, so the emission peaks at 1.08 eV. Of that relaxation, 0.33 eV is the correction for the cell's size, mostly for the ions' polarisation beyond it. The motion and its forces are only those within the cell. By the forces that set off that motion, the phonons' mean energy is 42 meV, and so the Huang–Rhys factor is 28. That makes the band 0.53 eV wide at half its height in the cold, and 0.65 eV at 300 K. The two states' parabolas cross 0.24 eV up, which is the classical barrier to capture without light. Any error in HSE06's gap passes into these energies. Stiff modes rule the phonons' mean energy, so the Huang–Rhys factor is a lower bound. In our one test, HSE06 put the emission of C in GaN 0.6 eV too low.", "No run was made at a negative charge, since the search stops where PBEsol shows no level of the defect's own for more electrons, so such a state isn't ruled out.", "The levels on the other site are only for information, and are from r²SCAN's energies in the first supercell, counted from HSE06's valence-band top. On O2 it costs 0.27 eV more in mid-gap, and has (+2/+1) at 1.97 eV; (+1/0) at 2.04 eV. Another site is within 0.1 eV of the cheapest somewhere in the gap, and its donor level may differ from the reported site's by over 0.25 eV, so the real crystal may have both sites' levels.", "The charge +1 is stable by only 0.11 eV, which is within this method's error, so it may not be stable at all. HSE06 often makes so wide a gap too narrow, by a few tenths of an eV or, in the widest, by over 2 eV, so levels may lie further from one edge or both than is given, and one just inside the true gap may be missed.", "The remaining notes are on the crystal's structure and ground state.", "Learned potentials relaxed some other structures of this formula and put them higher, and DFT didn't calculate them, so one may still be lower."]}, "run_times": {"this_property": ["Our DFT code, r²SCAN single point (16 atoms, 40 k-points): 11 s on 4 vCPUs (Intel Xeon 6975P-C).", "Our DFT code, HSE06 single point with band energies (16 atoms, 40 k-points, bands at 3 k-points): 47 s on 16 vCPUs (AMD EPYC 9R45).", "Our DFT code, r²SCAN single point with band energies (16 atoms, 135 k-points, bands at 4 k-points): 17 s on 4 vCPUs (Intel Xeon 6975P-C).", "Our DFT code, r²SCAN DFPT Γ-point phonons, permittivity and Born charges with their ground state (16 atoms, 64 k-points, further k-points of its own for the field's response): 5 s on one H100 GPU.", "pydefect, finite-size charge corrections, 18 runs: 2 to 3 s each on 4 vCPUs, summing to 39 s.", "Its runs, timed or not, include those on the perfect crystal, and the semilocal search for the defect's structures."]}}